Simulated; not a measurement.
{"formula": "BaSn(OH)6", "space_group": "P2_1/c", "property": "Mössbauer parameters", "of": {"nucleus": "119Sn"}, "method": {"name": "r²SCAN", "program": "dft", "known_error": "In our tests its isomer shifts missed 27 measured ones by 0.12 mm/s on average, and its splittings were typically a quarter off, and too large for tin(II)."}, "notes": ["The parameters are for atoms at rest. Velocities are for the γ ray of 23.87 keV. The splitting has the sign of eQVzz, for the excited level's tabulated quadrupole moment Q of −132 mb (Stone, IAEA, INDC(NDS)-0833, 2021). A site's number counts its element's sites in the structure's order.", "The isomer shift is against CaSnO₃ or SnO₂, from the density at the nucleus by a straight line that is fitted to the measured shifts of 27 sites. How well it ranks similar crystals hasn't been tested.", "Spin–orbit coupling is left out, which can move the gradients at and beside Sn. In our tests it moved some heavy elements' by next to nothing, and Bi's in Bi₂Se₃ by over half.", "Where the asymmetry is near 1, the signs and Vzz's axis say little.", "The remaining notes are on the crystal's structure and ground state.", "The gap in r²SCAN is typically 20 to 30% too narrow, by our tests."], "structure": {"cell": {"a": 9.361, "b": 6.38, "c": 11.023, "beta": 118.27}, "sites": [["Ba", "4e", 0.1792, 0.0036, 0.7174], ["Sn", "2a", 0, 0, 0], ["Sn", "2d", 0.5, 0, 0.5], ["O", "4e", 0.0432, 0.5965, 0.693], ["O", "4e", 0.0901, 0.7123, 0.9807], ["O", "4e", 0.2213, 0.1486, 0.0818], ["O", "4e", 0.2873, 0.1585, 0.3944], ["O", "4e", 0.3726, 0.717, 0.455], ["O", "4e", 0.4946, 0.0214, 0.6886], ["H", "4e", 0.1309, 0.512, 0.7635], ["H", "4e", 0.1848, 0.7289, 0.9663], ["H", "4e", 0.261, 0.2211, 0.4632], ["H", "4e", 0.3088, 0.0713, 0.1569], ["H", "4e", 0.4241, 0.6223, 0.5319], ["H", "4e", 0.4904, 0.1696, 0.7051]], "relaxed_in": "r²SCAN", "starting_structure": "a measured one from the Crystallography Open Database"}, "values": {"sites": {"Sn1": {"isomer_shift_mm_per_s": 0.07, "quadrupole_splitting_mm_per_s": 0.34, "Vzz_1e21_V_per_m2": -3.65, "asymmetry": 0.83, "Vzz_axis": "at 35° to its shortest bond (to O)"}, "Sn2": {"isomer_shift_mm_per_s": 0.11, "quadrupole_splitting_mm_per_s": 0.68, "Vzz_1e21_V_per_m2": -8.12, "asymmetry": 0.18, "Vzz_axis": "towards a neighbouring O"}}, "mean_isomer_shift_mm_per_s": 0.09}, "ground_state": {"method": "r²SCAN", "program": "dft", "energy_above_hull_meV_per_atom": 0, "magnetic_order": "none"}, "notes_on_the_results": {"notes": ["By Löwdin's projections, Sn1's valence shell holds 0.80 s and 1.43 p electrons, of which the p orbital along the axis of Vzz holds 0.49 electrons, and the two across it 0.47 each on average; Sn2's valence shell holds 0.83 s and 1.41 p electrons, of which the p orbital along the axis of Vzz holds 0.48 electrons, and the two across it 0.47 each on average. These counts move charge from anions to cations, so they compare only between sites with like neighbours, and to about 0.03 electron. In our tests an imbalance of under 0.2 electron followed the gradient poorly. In a few test crystals an s electron was worth about +3.6 mm/s of shift, and a p electron −0.4."]}, "run_times": {"this_property": ["r²SCAN single point with electric field gradients (56 atoms, 72 k-points): 21 s on 16 vCPUs (AMD EPYC).", "r²SCAN single point (56 atoms, 72 k-points): 32 s on 16 vCPUs (AMD EPYC).", "Together these used 14 vCPU-minutes."]}}